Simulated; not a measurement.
{"formula": "HoSF", "space_group": "P4/nmm", "property": "large polarons", "method": {"name": "r²SCAN, by Fröhlich's model and Feynman's solution of it, from the band masses, the Born charges and the vibrations at Γ", "program": "our DFT code", "known_error": "In our tests on six simple semiconductors and halides, the electrons' coupling lay within 20% of the value that follows from measurements in five (listed by Devreese, arXiv:cond-mat/0004497) and was half of it in CuCl (whose measured phonon we took from memory), and holes, edges of d or f bands and compounds of Pb, Bi or Po weren't tested; none of those tests used our PAW files with 4f in the core."}, "notes": ["With 4f held in the core, the band edges are those of the other electrons, and the real crystal may have a 4f level between them.", "Masses are in electron masses, at the polar phonons' energy from each band edge, and α is the Fröhlich coupling. The model leaves out short-range forces, which can trap a carrier whatever its α.", "The remaining notes are on the crystal's structure and ground state.", "Ho is calculated as trivalent, with its 4f electrons held in the core, so their moment and levels are left out. Its PAW file is pslibrary's, regenerated with an added f projector that was set by agreement with VASP.", "The gap in r²SCAN is typically 20 to 30% too narrow, by our tests."], "caution": "The crystal's structure or ground state is in some doubt; see the notes after the results.", "structure": {"origin_choice": 2, "cell": {"a": 3.743, "c": 6.776}, "sites": [["Ho", "2c", 0.25, 0.25, 0.226], ["S", "2c", 0.25, 0.25, 0.6453], ["F", "2a", 0.75, 0.25, 0]], "relaxed_in": "r²SCAN", "starting_structure": "a measured one from the Crystallography Open Database"}, "values": {"electron_frohlich_coupling": 1.41, "electron_polaron_binding_meV": 62, "electron_polaron_mass_m_e": 0.5, "hole_frohlich_coupling": 1.95, "hole_polaron_binding_meV": 87, "hole_polaron_mass_m_e": 1.1, "mean_longitudinal_polar_phonon_meV": 43}, "ground_state": {"method": "r²SCAN", "program": "our DFT code", "energy_above_hull_meV_per_atom": 0, "magnetic_order_without_4f_moments": "none"}, "notes_on_the_results": {"notes": ["ε∞ is 5.36 and ε₀ is 15.3, and 1/ε∞ − 1/ε₀, as a mean over directions, is 0.122. The longitudinal polar modes that screen most lie between 39 and 51 meV.", "Electrons, at Γ: the conductivity mass is 0.38, and α uses ⟨√m⟩² = 0.41. Summed over the polar modes, α is 1.41, and with a mean phonon of 43 meV the length √(ħ/2mω) is 14.7 Å. The polaron is bound by 62.2 meV, and its mass is 0.50. By direction and band, the masses run from about 0.29 to 0.90 or more, so one mass stands for them only roughly.", "Holes, at Γ: the conductivity mass is 0.67, and α uses ⟨√m⟩² = 0.76, over 2 bands. Summed over the polar modes, α is 1.95, and with a mean phonon of 44 meV the length √(ħ/2mω) is 10.7 Å. The polaron is bound by 87.3 meV, and its mass is 1.1. With the band's anisotropy, the coupling is taken to add to the polaron's mass as α = 2.44 would in a round band. The bands' mixing, which is left out, would make the polaron heavier. By direction and band, the masses run from about 0.22 to 4.0 or more, so one mass stands for them only roughly.", "The remaining notes are on the crystal's structure and ground state.", "Learned potentials relaxed some other structures of this formula and put them higher, and DFT didn't calculate them, so one may still be lower."]}, "run_times": {"this_property": ["Our DFT code, r²SCAN DFPT Γ-point phonons, permittivity and Born charges with their ground state (6 atoms, 150 k-points, 600-point k-mesh for the field's response in a reduced basis, 1,568-point k-mesh for the sum of the electric susceptibility): 94 s on 4 vCPUs (AMD EPYC).", "Our DFT code, r²SCAN single point with band energies (6 atoms, 100 k-points, bands at 49 k-points): 6 s on 4 vCPUs (AMD EPYC).", "Together these used 6.7 vCPU-minutes."]}}